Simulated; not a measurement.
{"formula": "Mg8Au2Al", "space_group": "Imm2", "property": "electric field gradients and quadrupole couplings", "method": {"name": "r²SCAN", "program": "dft", "known_error": "These runs use's own PAW data, which differ from the ground state's."}, "notes": ["The gradients are for atoms at rest. Vzz is the tensor's principal value of largest size. A coupling is the size of eQVzz/h, for the isotope's tabulated quadrupole moment Q (Stone, IAEA, INDC(NDS)-0833, 2021). A site's number counts its element's sites in the structure's order.", "Spin–orbit coupling is left out, which can move the gradients at and beside Au. In our tests it moved some heavy elements' by next to nothing, and Bi's in Bi₂Se₃ by over half."], "caution": "Some of these results are doubtful; see the notes after them.", "values": {"sites": {"Mg1": {"Vzz_1e21_V_per_m2": 0.44, "asymmetry": 0.31, "isotope": "25Mg", "quadrupole_coupling_size_MHz": 2.11, "highest_NQR_line_MHz": 0.62}, "Mg2": {"Vzz_1e21_V_per_m2": 0.65, "asymmetry": 0.14, "isotope": "25Mg", "quadrupole_coupling_size_MHz": 3.15, "highest_NQR_line_MHz": 0.942}, "Mg3": {"Vzz_1e21_V_per_m2": 1.58, "asymmetry": 0.3, "isotope": "25Mg", "quadrupole_coupling_size_MHz": 7.59, "highest_NQR_line_MHz": 2.24}, "Mg4": {"Vzz_1e21_V_per_m2": -0.72, "asymmetry": 0.93, "isotope": "25Mg", "quadrupole_coupling_size_MHz": 3.49, "highest_NQR_line_MHz": 0.934}, "Mg5": {"Vzz_1e21_V_per_m2": -0.74, "asymmetry": 0.13, "isotope": "25Mg", "quadrupole_coupling_size_MHz": 3.56, "highest_NQR_line_MHz": 1.06}, "Au1": {"Vzz_1e21_V_per_m2": -9.63, "asymmetry": 0.37, "Vzz_axis": "along b", "isotope": "197Au", "quadrupole_coupling_size_MHz": 127, "highest_NQR_line_MHz": 65.1}, "Au2": {"Vzz_1e21_V_per_m2": 4.89, "asymmetry": 0.16, "Vzz_axis": "along b", "isotope": "197Au", "quadrupole_coupling_size_MHz": 64.7, "highest_NQR_line_MHz": 32.5}, "Al": {"Vzz_1e21_V_per_m2": 0.68, "asymmetry": 0.8, "isotope": "27Al", "quadrupole_coupling_size_MHz": 2.42, "highest_NQR_line_MHz": 0.66}}}, "structure": {"cell": {"a": 4.616, "b": 6.877, "c": 13.704}, "sites": [["Mg", "2a", 0, 0, 0], ["Mg", "2a", 0, 0, 0.3337], ["Mg", "4d", 0, 0.222, 0.5187], ["Mg", "4d", 0, 0.2408, 0.8194], ["Mg", "4d", 0, 0.2756, 0.1647], ["Au", "2b", 0, 0.5, 0.6651], ["Au", "2b", 0, 0.5, 0.9859], ["Al", "2b", 0, 0.5, 0.3487]], "relaxed_in": "r²SCAN", "starting_structure": "a calculated one from the Alexandria database"}, "ground_state": {"method": "r²SCAN", "program": "dft", "energy_above_hull_meV_per_atom": 44, "magnetic_order": "none"}, "notes_on_the_results": {"notes": ["At Au1, a coarser mesh of k-points changes the gradient by 7%.", "At Au2, a coarser mesh of k-points changes the gradient by 20%.", "By Löwdin's projections in the DFT code, Au1's d orbitals hold 9.80 electrons, and dxy + dx²−y² − (dxz + dyz)/2 − dz² is 0.00, with z along the axis of Vzz; Au2's d orbitals hold 9.81 electrons, and dxy + dx²−y² − (dxz + dyz)/2 − dz² is 0.00, with z along the axis of Vzz. These counts move charge from anions to cations, so they compare only between sites with like neighbours, and to about 0.03 electron. A positive imbalance makes Vzz more positive, but uneven p orbitals, which aren't counted, often outweigh it.", "The gradient at Au1 and Au2 is less sure than the known error says. Those of linear gold(I) were 11 to 38% too small, and those of square-planar gold(III) up to 1.9 mm/s off, most of all where the measured one is near zero.", "At Mg1, Mg2, Mg3, Mg4, Mg5 and Al, a coarser mesh of k-points may change the gradient by up to a quarter, or by 0.04 × 10²¹ V/m² where it is small.", "Where the asymmetry is near 1, Vzz's sign and axis say little.", "The remaining notes are on the crystal's structure and ground state.", "The crystal's relaxation began in space group P1 with 11 atoms in the primitive cell, and ended within 0.03 Å of the higher symmetry of space group Imm2."]}, "run_times": {"this_property": ["r²SCAN single point with electric field gradients (11 atoms, 896 k-points): 97 s on 16 vCPUs (Intel Xeon).", "r²SCAN single point with electric field gradients on a coarser k-mesh as a check (11 atoms, 432 k-points): 3.2 min on 4 vCPUs (Intel Xeon).", "r²SCAN single point (11 atoms, 504 k-points): 62 s on 16 vCPUs (Intel Xeon).", "Together these used 55 vCPU-minutes."]}}